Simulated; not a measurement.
{"formula": "Sr2DyNbO6", "space_group": "P2_1/c", "property": "point defect", "of": {"defect": "Dy on Sr's site"}, "method": {"name": "r²SCAN supercell at one k-point, searched from several starting structures in PBEsol, corrected for its size, and set against HSE06's band edges, with the 4f electrons of Dy held in the core, as many as Dy³⁺ has", "program": "VASP 6.6.1, with our DFT code for the band edges and the permittivity, and pydefect 0.10.1 for the correction", "known_error": "This sort of defect wasn't checked systematically, but donors' levels deeper than 0.1 eV were 0.4 eV from measured ones on average, and anion vacancies' 0.6 eV; any level at which the 4f shell of Dy gains or loses an electron is missing, and so is any charge that needs one; formation energies were 0.5 eV off for Schottky and Frenkel pairs, nearly all in halides, and a like calculation of neutral oxygen vacancies was 0.8 eV off."}, "notes": ["Charges from +1 to −1 were calculated, in a supercell of 80 atoms whose images lie 11.6 Å apart. There, at one mean-value k-point, away from Γ, VASP relaxed ten defect structures with PBEsol, and then, with r²SCAN, the best at each charge that the defect held. A relaxation stops, often at its first step in the second functional, once it is predicted to gain under 4 meV more in the first or 8 meV in the second, and that gain is counted. One that runs out of steps may have up to 50 meV left. The size correction (after Kumagai and Oba) uses a static permittivity of 29 to 35 by axis.", "Aligned by the mean electrostatic potential, HSE06's valence-band top lies 0.75 eV below r²SCAN's, and its conduction-band bottom 0.32 eV above r²SCAN's, whose gap is 3.80 eV with the supercell's settings. The 4f electrons of Dy are held in the core, so any band edge, level or trapping that they would bring is left out. Unless it is said below, a deep level stays put while those edges move, so its depth changes by that edge's shift.", "Only the nearest neighbours are listed, so longer bonds may be left out. In such a compound of Nb, HSE06's gap may be too wide as well as too narrow, and the levels' depths err with it. The edges' error also passes into the formation energies of charged states, and of those with a shallow or localised carrier.", "The remaining notes are on the crystal's structure and ground state.", "Dy is calculated as trivalent, with its 4f electrons held in the core, so their moment and levels are left out. Its PAW file is pslibrary's, regenerated with an added f projector that was set by agreement with VASP.", "The gap in r²SCAN is usually too narrow, but the 4f levels that are left out, above all Pr's and Tb's, can really lie inside a wide gap, and make the real one narrower still."], "caution": "Some of these results are doubtful; see the notes after them.", "structure": {"cell": {"a": 5.806, "b": 5.887, "c": 10.067, "beta": 125.01}, "sites": [["Sr", "4e", 0.2583, 0.0375, 0.7496], ["Dy", "2a", 0, 0, 0], ["Nb", "2d", 0.5, 0, 0.5], ["O", "4e", 0.1837, 0.0243, 0.2654], ["O", "4e", 0.2676, 0.6968, 0.0416], ["O", "4e", 0.351, 0.2253, 0.0453]], "relaxed_in": "r²SCAN", "starting_structure": "a calculated one from the Open Quantum Materials Database"}, "values": {"host_band_gap_eV": 4.87, "stable_charges": [1, 0], "further_charges_may_be_stable": true, "transition_levels": [{"charges": "+1/0", "above_valence_band_eV": 4.25, "below_conduction_band_eV": 0.62, "kind": "electron localised at the defect"}], "formation_energy_with_fermi_level_at_valence_band_top_eV": {"+1": -3.36, "0": 0.89}, "formation_energy_with_fermi_level_in_mid_gap_eV": -0.93, "growth_for_these_energies": {"favours_the_defect": "most", "chemical_potentials_from_elements_at_0_K_eV": {"Dy": -3.3, "Sr": -2.18}, "in_equilibrium_with": ["solid Dy₂O₃ from the Materials Project", "solid SrNb₂O₄ from the Materials Project", "solid Dy₁₁Nb₃O₂₄ (structure by analogy)"]}, "opposite_growth": {"chemical_potentials_from_elements_at_0_K_eV": {"Dy": -8.39, "Sr": -4.85}, "in_equilibrium_with": ["O₂ gas at 1000 K and 1 bar", "solid Sr₆Nb₂O₁₁ from Alexandria"], "adds_to_formation_energy_eV": 2.42}, "unpaired_electrons_outside_4f_shells": {"+1": 0, "0": 1}, "capture_of_a_carrier": {"charge_before": 0, "captures": "hole", "zero_phonon_line_eV": 4.25, "relaxation_energy_eV": 0.93, "mean_phonon_energy_meV": 77, "huang_rhys_factor": 12.2, "classical_barrier_to_nonradiative_capture_eV": 2.96, "emission_peak_if_radiative_eV": 3.32, "emission_width_at_300_K_eV": 0.66}}, "ground_state": {"method": "r²SCAN", "program": "our DFT code", "energy_above_hull_meV_per_atom": 0, "magnetic_order_without_4f_moments": "none"}, "notes_on_the_results": {"notes": ["At the level (+1/0) the electron is localised on a single Nb (one with 6 O neighbours). Its energy is taken from the orbital that it fills, in the distorted cell with that orbital empty, since r²SCAN would spread it out, and moves with the conduction-band bottom from r²SCAN to HSE06. It isn't known whether the defect can turn negative, since no starting structure put a second electron into the first one's distortion.", "At a charge of +1, it has 8 O at 2.32 to 2.93 Å, where Sr had 8 O at 2.51 to 2.92 Å. At a charge of 0 the defect has the localised electron. 75% of its orbital is on one Nb. The Nb's 6 bonds to O, of 1.99 to 2.07 Å, lengthen by between 0.02 and 0.09 Å.", "At a charge of 0 the defect can capture a hole from the valence-band top, which frees 4.25 eV. The atoms then move, by 1.9 amu^½ Å in mass-weighted distance, and give 0.93 eV to phonons, so the emission peaks at 3.32 eV. Of that relaxation, 0.36 eV is the correction for the cell's size, mostly for the ions' polarisation beyond it. The motion and its forces are only those within the cell. By the forces that set off that motion, the phonons' mean energy is 77 meV, and so the Huang–Rhys factor is 12. That makes the band 0.63 eV wide at half its height in the cold, and 0.66 eV at 300 K. The two states' parabolas cross 3.0 eV up, which is the classical barrier to capture without light. Any error in HSE06's gap passes into these energies. Stiff modes rule the phonons' mean energy, so the Huang–Rhys factor is a lower bound. This isn't the light of a transition within Dy's own d or f shells, which wasn't calculated. The hole is taken from its band's edge, though by this method it first traps itself in this crystal, by 0.72 eV, which would lower the zero-phonon line by as much. In our tests in GaN, this method's emission peaks were 0.15 to 0.9 eV too low.", "At a charge of −1 the extra electrons spread widely from each of the search's usual starting structures that settled in PBEsol, whose conduction band lies too low. So four distorted starting structures were relaxed again at a k-point where that band lies 0.14 eV higher. None gave a settled structure with those electrons localised in the gap. A DX centre isn't ruled out.", "By this method an electron also traps itself in the perfect crystal, by 0.33 eV, so no more than the rest of its depth binds it to the defect.", "O₂ is taken as no richer than at 1000 K and 1 bar, and all else is at 0 K. With the Fermi level less than 3.36 eV above the valence-band top its energy is below zero, so it would form until it had pushed the Fermi level back."]}, "run_times": {"this_property": ["Our DFT code, r²SCAN single point (20 atoms, 36 k-points): 15 s on 4 vCPUs (AMD EPYC).", "Our DFT code, HSE06 single point with band energies (20 atoms, 24 k-points, bands at 5 k-points): 1.9 min on 16 vCPUs (AMD EPYC).", "Our DFT code, r²SCAN single point with band energies (20 atoms, 64 k-points, bands at 4 k-points): 21 s on 4 vCPUs (AMD EPYC).", "Our DFT code, r²SCAN DFPT Γ-point phonons, permittivity and Born charges with their ground state (20 atoms, 36 k-points, 144-point k-mesh for the field's response in a reduced basis): 8.5 min on 16 vCPUs (AMD EPYC).", "pydefect, finite-size charge corrections, 17 runs: 2 to 4 s each on 4 vCPUs, summing to 47 s.", "Its runs, timed or not, include those on the perfect crystal, and any on an element, but not those behind its hull of competing phases."]}}